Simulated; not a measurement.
{"formula": "TlAg2OsCl8", "space_group": "P-1", "property": "altermagnetism and spin splitting", "method": {"name": "r²SCAN+rVV10", "program": "dft", "known_error": "Its classing of a given order agreed with a second analysis for all 137 antiferromagnets in our tests, so it is as sure as the calculated order and structure."}, "notes": ["The values leave out spin–orbit coupling.", "The remaining notes are on the crystal's structure and ground state.", "Without a U, the gap in r²SCAN+rVV10 of a compound with moments on an open d shell can be several times too narrow.", "The magnetic orders were compared without spin–orbit coupling, which is strong on Os, and can change which is lowest.", "r²SCAN+rVV10 can choose the wrong magnetic order, or give one to a crystal that really has none."], "caution": "The crystal's structure or ground state is in some doubt; see the notes after the results.", "values": {"is_altermagnet": false, "largest_spin_moment_within_a_sphere_μB": 1.36}, "structure": {"cell": {"a": 6.338, "b": 6.204, "c": 8.432, "alpha": 118.2, "beta": 90.23, "gamma": 95.45}, "sites": [["Tl", "1a", 0, 0, 0], ["Ag", "2i", 0.4764, 0.7482, 0.2188], ["Os", "1b", 0, 0, 0.5], ["Cl", "2i", -0.0085, 0.6717, 0.2107], ["Cl", "2i", 0.1688, 0.7793, 0.6082], ["Cl", "2i", 0.3246, 0.1596, 0.4524], ["Cl", "2i", 0.4708, 0.2906, 0.0929]], "relaxed_in": "r²SCAN+rVV10", "starting_structure": "a calculated one from the Alexandria database"}, "ground_state": {"method": "r²SCAN+rVV10", "program": "dft", "energy_above_hull_meV_per_atom": 49, "magnetic_order": "antiferromagnetic"}, "notes_on_the_results": {"notes": ["In the calculated order, spins are opposed in all of the Os–Os pairs at 6.20 Å and in all at 6.34 Å. The real crystal's pattern can be another.", "It isn't an altermagnet, since a translation takes one spin's atoms to the other's, which makes the two spins' bands the same at every k-point. None of the orders that were searched is one.", "The remaining notes are on the crystal's structure and ground state.", "The crystal's relaxation moved far from the starting structure."]}}